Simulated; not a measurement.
{"formula": "Ba3Mg7In4", "space_group": "C2/m", "property": "surface energy and work function", "of": {"face": "(0 0 1)", "termination": "half a plane of Mg, with Mg at 0.66 Å and Mg at 1.66 Å beneath it as cut"}, "method": {"name": "r²SCAN on a slab", "program": "dft", "known_error": "In our r²SCAN tests, work functions were 0.2 eV too low on average and up to 0.7 (37 faces of 16 crystals), and five elements' mean surface energies within 21% of measurement; compounds' are untested."}, "notes": ["The surface stress is rough: in our test on one face of a metal, it went from 0.8 to 1.9 N/m with the mesh and the thickness.", "The cut leaves half of one plane on each side, and a face that ends in a whole plane can have very different values.", "The cut breaks 16.9 Ba–Mg (3.62 to 4.05 Å), 6.3 Mg–In (2.98 to 3.15 Å), 6.3 Mg–Mg (3.26 to 3.33 Å) and 4.2 Ba–In (4.00 Å) bonds per nm², for the two new faces together.", "The slab is bare and stoichiometric. A learned potential (PET-OMat) chose its cut and starting positions, from which r²SCAN relaxed it. A reconstruction may have been missed, and no other thickness was tried."], "structure": {"cell": {"a": 18.562, "b": 5.113, "c": 10.594, "beta": 124.24}, "sites": [["Ba", "2a", 0, 0, 0], ["Ba", "4i", 0.295, 0, 0.2936], ["Mg", "2c", 0, 0, 0.5], ["Mg", "4i", 0.1516, 0, 0.4245], ["Mg", "4i", 0.3309, 0, 0.9815], ["Mg", "4i", 0.4988, 0, 0.6894], ["In", "4i", 0.1269, 0, 0.8384], ["In", "4i", 0.3455, 0, 0.7134]], "relaxed_in": "r²SCAN", "starting_structure": "a calculated one from the Alexandria database", "slab": {"atoms": 56, "thickness_A": 17.5, "surface_cell": {"a": 5.11, "b": 18.56, "gamma": 90.0}}}, "values": {"surface_energy_J_per_m2": 0.6, "work_function_eV": 3.24, "tensile_surface_stress_averaged_over_directions_N_per_m": 0.5, "outer_atoms_move_out_from_slab_middle_A": {"Mg": -0.24}}, "ground_state": {"method": "r²SCAN", "program": "dft", "energy_above_hull_meV_per_atom": 33, "magnetic_order": "none"}, "notes_on_the_results": {"notes": ["Another cut of this face gives 0.61 J/m², as the mean of its two sides."]}, "run_times": {"this_property": ["The learned potential PET-OMat, first guess at the structure, which DFT may not use (14 atoms): 10 s on 4 vCPUs (AMD EPYC).", "The learned potential PET-OMat, screening and relaxations of candidate slabs, 3 runs (at most 112 atoms): from 40 s (1 face) to 5.4 min (14 faces) on 16 vCPUs, summing to 8.2 min.", "r²SCAN relaxation in a fixed cell, 4 runs (cell with vacuum): from 34 s (28 atoms, 32 k-points, 5 steps) to 3.9 min (56 atoms, 16 k-points, 5 steps) on 16 vCPUs, summing to 7.2 min.", "r²SCAN single point, 8 runs: from 25 s (14 atoms, 528 k-points) to 2.4 min (28 atoms, 66 k-points, cell with vacuum) on 16 vCPUs, summing to 12 min.", "Together these used 7.2 vCPU-hours.", "These runs were for 4 cuts of its faces together."]}}